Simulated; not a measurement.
{"formula": "CmSb3S6", "space_group": "P2_1/m", "property": "Mössbauer parameters", "of": {"nucleus": "121Sb"}, "method": {"name": "r²SCAN+rVV10", "program": "dft", "known_error": "In our tests its isomer shifts missed 16 measured ones by 0.5 mm/s on average, and its quadrupole couplings missed 83 measured ones of various elements, three of them Sb's, by 10% in the median."}, "notes": ["The parameters are for atoms at rest. Velocities are for the γ ray of 37.13 keV. The coupling is eQVzz, for the ground level's tabulated quadrupole moment Q of −543 mb (Stone, IAEA, INDC(NDS)-0833, 2021). A site's number counts its element's sites in the structure's order.", "The hyperfine field rests on the calculated magnetic order, leaves out its orbital and dipolar parts, and isn't given as a value. At Sb in Pd₂MnSb it was 15% too large (Phys. Rev. C 13, OSTI 7362589).", "The isomer shift is against InSb, from the density at the nucleus by a straight line that is fitted to the measured shifts of 16 sites. In our tests that line put InSb itself at +0.47 mm/s, and not at zero. How well it ranks similar crystals hasn't been tested.", "Spin–orbit coupling is left out, which can move the gradients at and beside Cm and Sb. In our tests it moved some heavy elements' by next to nothing, and Bi's in Bi₂Se₃ by over half.", "The gradients are those of the magnetic state, whose order, uneven filling of the orbitals or slight distortion can give a site a gradient or an asymmetry that the structure's symmetry forbids.", "The remaining notes are on the crystal's structure and ground state.", "Nearly all the compounds of Cm from which the hull is built are copies of like elements' compounds, so a missing competing phase is likelier than usual.", "Without spin–orbit coupling, a narrow gap in r²SCAN+rVV10 of a compound of Sb, Te, Hg or Tl can be too wide as well as too narrow.", "r²SCAN+rVV10 can choose the wrong magnetic order, or give one to a crystal that really has none."], "values": {"sites": {"Sb1": {"isomer_shift_mm_per_s": -5.82, "quadrupole_coupling_mm_per_s": 8.22, "Vzz_1e21_V_per_m2": -18.7, "asymmetry": 0.43, "Vzz_axis": "at 60° to its shortest bond (to S)", "contact_hyperfine_field_T": null}, "Sb2": {"isomer_shift_mm_per_s": -5.16, "quadrupole_coupling_mm_per_s": 10.76, "Vzz_1e21_V_per_m2": -24.5, "asymmetry": 0.22, "Vzz_axis": "at 36° to its shortest bond (to S)", "contact_hyperfine_field_T": null}, "Sb3": {"isomer_shift_mm_per_s": -6.54, "quadrupole_coupling_mm_per_s": 10.52, "Vzz_1e21_V_per_m2": -24.0, "asymmetry": 0.11, "Vzz_axis": "towards a neighbouring S", "contact_hyperfine_field_T": null}}, "mean_isomer_shift_mm_per_s": -5.84}, "structure": {"cell": {"a": 11.282, "b": 3.842, "c": 11.576, "beta": 99.22}, "sites": [["Cm", "2e", 0.1846, 0.25, 0.0242], ["Sb", "2e", 0.3364, 0.25, 0.4117], ["Sb", "2e", 0.58, 0.25, 0.1647], ["Sb", "2e", 0.9773, 0.25, 0.7022], ["S", "2e", 0.1194, 0.25, 0.4438], ["S", "2e", 0.2722, 0.25, 0.7916], ["S", "2e", 0.6236, 0.25, 0.4452], ["S", "2e", 0.6212, 0.25, 0.9627], ["S", "2e", 0.7911, 0.25, 0.7861], ["S", "2e", 0.9585, 0.25, 0.114]], "relaxed_in": "r²SCAN+rVV10", "starting_structure": "a guess, made by putting other elements into another crystal's structure, with its cell estimated from like compounds, by learned potentials and a fit to DFT's volumes"}, "ground_state": {"method": "r²SCAN+rVV10", "program": "dft", "energy_above_hull_meV_per_atom": 3, "magnetic_order": "antiferromagnetic"}, "notes_on_the_results": {"notes": ["At Sb1 the calculation gives a contact hyperfine field of size 1.2 T.", "At Sb2 the calculation gives a contact hyperfine field of size 1.9 T.", "At Sb3 the calculation gives a contact hyperfine field of size 1.9 T.", "By Löwdin's projections, Sb1's valence shell holds 1.86 s and 2.38 p electrons, of which the p orbital along the axis of Vzz holds 0.91 electrons, and the two across it 0.74 each on average; Sb2's valence shell holds 1.83 s and 2.41 p electrons, of which the p orbital along the axis of Vzz holds 0.94 electrons, and the two across it 0.73 each on average; Sb3's valence shell holds 1.87 s and 2.32 p electrons, of which the p orbital along the axis of Vzz holds 0.87 electrons, and the two across it 0.73 each on average. These counts move charge from anions to cations, so they compare only between sites with like neighbours, and to about 0.03 electron. In our tests such counts followed large changes of a gradient, but not always those of about 10%. In a few test crystals an s electron was worth about −19 mm/s of shift, and a p electron +1."]}, "run_times": {"this_property": ["r²SCAN+rVV10 single point with electric field gradients (20 atoms, 90 k-points, spin-polarised): 2.0 min on 16 vCPUs (Intel Xeon).", "r²SCAN+rVV10 single point (20 atoms, 90 k-points, spin-polarised): 2.0 min on 16 vCPUs (Intel Xeon).", "Together these used 65 vCPU-minutes."]}}